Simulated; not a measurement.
{"formula": "KNaS", "space_group": "Pnma", "property": "point defect", "of": {"defect": "Tb on Na's site"}, "method": {"name": "DD-RSH-CAM supercell at one k-point, with the atoms held where r²SCAN left them after a search in PBEsol, and corrected for its size, with the 4f electrons of Tb held in the core, as many as Tb³⁺ has", "program": "VASP 6.6.1, with our DFT code for the band gap and the permittivities, and pydefect 0.10.1 for the correction", "known_error": "This sort of defect wasn't checked systematically, but donors' levels deeper than 0.1 eV were 0.4 eV from measured ones on average, and anion vacancies' 0.2 eV; any level at which the 4f shell of Tb gains or loses an electron is missing, and so is any charge that needs one."}, "notes": ["Charges from +2 to 0 were calculated, in a supercell of 48 atoms whose images lie 11.4 Å apart. There, at one mean-value k-point, away from Γ, VASP relaxed ten defect structures with PBEsol, and then, with r²SCAN, the best at each charge that the defect held. A relaxation stops, often at its first step in the second functional, once it is predicted to gain under 4 meV more in the first or 8 meV in the second, and that gain is counted. One that runs out of steps may have up to 50 meV left. The size correction (after Kumagai and Oba) uses a static permittivity of 7.4 to 8.1 by axis.", "The 4f electrons of Tb are held in the core, so any band edge, level or trapping that they would bring is left out.", "Only the nearest neighbours are listed, so longer bonds may be left out.", "The remaining notes are on the crystal's structure and ground state.", "The gap in r²SCAN is typically 20 to 30% too narrow, by our tests."], "caution": "Some of these results are doubtful; see the notes after them.", "values": {"host_band_gap_eV": 4.89, "stable_charges": [2, 1, 0], "further_charges_may_be_stable": true, "transition_levels": [{"charges": "+2/+1", "above_valence_band_eV": 4.05, "below_conduction_band_eV": 0.83}, {"charges": "+1/0", "above_valence_band_eV": null, "below_conduction_band_eV": null}]}, "structure": {"cell": {"a": 7.783, "b": 4.632, "c": 8.297}, "sites": [["K", "4c", 0.0121, 0.25, 0.1845], ["Na", "4c", 0.146, 0.25, 0.5757], ["S", "4c", 0.282, 0.25, 0.8953]], "relaxed_in": "r²SCAN", "starting_structure": "a calculated one from the Materials Project"}, "ground_state": {"method": "r²SCAN", "program": "our DFT code", "energy_above_hull_meV_per_atom": 0, "magnetic_order": "none"}, "notes_on_the_results": {"notes": ["VASP then ran DD-RSH-CAM on two of the defect's structures and on the perfect cell, with the atoms held. Those are the states that were stable in r²SCAN or might become so, and the hybrid hasn't tested any other charge. The valence-band top is the perfect cell's highest level, moved by r²SCAN's step from its k-point to the true top, and the gap of 4.9 eV is DD-RSH-CAM's by our DFT code. DD-RSH-CAM's share of exact exchange falls from 100% at short range to 30% at long range, which is the inverse of the crystal's electronic permittivity, and is half way between at 0.4 Å.", "As the Fermi level rises through the gap, the defect's charge goes from +2 to +1, then 0. (+2/+1) lies 4.05 eV above the valence-band top and 0.83 eV below the conduction-band bottom. (+1/0) isn't settled: at a charge of 0, a further electron may well be held like the one before it, but this method can't show by how much. It isn't known whether the defect can turn negative.", "Counting from the valence-band top, the study from r²SCAN's energies, in HSE06's gap of 3.6 eV, has (+2/+1) at 2.66 eV; (+1/0) not settled. That puts (+2/+1) 0.96 eV below HSE06's conduction-band bottom. That study's energy at a charge of +1 isn't plain r²SCAN's, whose self-interaction tends to spread a carrier. The trapped electron's energy is taken from its orbital, as calculated in the same structure without that carrier.", "At a charge of +2, it has 4 S at 2.63 to 2.66 Å, where Na had 4 S at 2.81 to 2.86 Å and 3 K at 3.29 to 3.41 Å (of which 3 K are now 3.51 to 3.65 Å away). At a charge of +1, with one unpaired electron and 57% of the atoms' spin on one Tb, it has 4 S at 2.65 to 2.83 Å, where Na had 4 S at 2.81 to 2.86 Å and 3 K at 3.29 to 3.41 Å (of which 3 K are now 3.53 to 3.69 Å away).", "With self-interaction taken out, the study in r²SCAN traps an electron 0.96 eV from the conduction-band bottom, at a charge of +1. Methods can differ by half an eV or more on such a carrier, even on one structure."]}, "run_times": {"this_property": ["Our DFT code, r²SCAN DFPT permittivity and Born charges with their ground state (12 atoms, 45 k-points, further k-points of its own for the field's response): 12 s on 16 vCPUs (AMD EPYC).", "Our DFT code, RPA@r²SCAN dielectric matrix at one q-point with its ground state (12 atoms, 2 k-points, 1,248 empty bands, 150 eV screening cutoff): 36 s on 16 vCPUs (Intel Xeon).", "Our DFT code, DD-RSH-CAM single point (12 atoms, 16 k-points): 50 s on 16 vCPUs (Intel Xeon).", "Our DFT code, r²SCAN single point (12 atoms, 45 k-points): 6 s on 4 vCPUs (Intel Xeon Platinum 8488C).", "Our DFT code, HSE06 single point (12 atoms, 16 k-points): 25 s on 16 vCPUs (Intel Xeon).", "Our DFT code, r²SCAN single point with band energies (12 atoms, 72 k-points, bands at 4 k-points): 12 s on 4 vCPUs (Intel Xeon).", "Our DFT code, r²SCAN DFPT Γ-point phonons, permittivity and Born charges with their ground state (12 atoms, 45 k-points, further k-points of its own for the field's response): 42 s on 4 vCPUs (AMD EPYC 9R45).", "pydefect, finite-size charge corrections, 11 runs: 2 to 4 s each on 4 vCPUs, summing to 28 s.", "Its runs, timed or not, include those on the perfect crystal, and the semilocal search for the defect's structures."]}}